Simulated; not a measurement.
{"formula": "Ce(IO3)4", "space_group": "P4_2/n", "property": "spin–orbit splittings at the band edges", "method": {"name": "r²SCAN with spin–orbit coupling", "program": "dft", "known_error": "In our tests on 11 semiconductors with no atom heavier than tellurium, r²SCAN's split-off energies were typically 5% under the measured ones (in Carrier and Wei, arXiv:cond-mat/0403409), while its gaps are usually too narrow, and its spin splittings have had only one test against measurement (Sakano et al., arXiv:1205.3005)."}, "notes": ["The bands, and so the gap, were made self-consistent with spin–orbit coupling, with no atom moved.", "The crystal has an inversion, which with time reversal keeps every level twofold, so no band's spins are split.", "The remaining notes are on the crystal's structure and ground state.", "The gap in r²SCAN+rVV10 is typically 20 to 30% too narrow, by our tests.", "With spin–orbit coupling a gap in r²SCAN+rVV10 is usually too narrow, so it needn't be nearer the real one than the gap without."], "caution": "The crystal's structure or ground state is in some doubt; see the notes after the results.", "structure": {"origin_choice": 2, "cell": {"a": 9.792, "c": 5.312}, "sites": [["Ce", "2a", 0.25, 0.25, 0.25], ["I", "8g", 0.0287, 0.7483, 0.2159], ["O", "8g", 0.055, 0.3357, 0.0486], ["O", "8g", 0.0926, 0.3255, 0.557], ["O", "8g", 0.1262, 0.8357, 0.7529]], "relaxed_in": "r²SCAN+rVV10", "starting_structure": "a measured one from the Crystallography Open Database"}, "values": {"r²SCAN_gap_without_the_coupling_eV": 1.88, "r²SCAN_gap_with_the_coupling_eV": 1.76, "valence_top_at": "Γ", "conduction_bottom_at": "Γ", "valence_spin_splitting_meV": 0, "valence_spin_splitting_coefficient_α_eV_Å": 0, "conduction_spin_splitting_meV": 0, "conduction_spin_splitting_coefficient_α_eV_Å": 0}, "ground_state": {"method": "r²SCAN+rVV10", "program": "dft", "energy_above_hull_meV_per_atom": 0, "magnetic_order": "none"}, "notes_on_the_results": {"notes": ["Without the coupling, neither edge is a threefold level that lies clear of the other bands, so no split-off energy is given.", "The remaining notes are on the crystal's structure and ground state.", "The ground state's band edges weren't searched for again with spin–orbit coupling, so its gap with that may be too wide."]}, "run_times": {"this_property": ["r²SCAN single point (34 atoms, 24 k-points): 21 s on 4 vCPUs (AMD EPYC).", "r²SCAN single point (34 atoms, 72 k-points): 12 s on 16 vCPUs (AMD EPYC).", "r²SCAN single point with band energies (34 atoms, 24 k-points, bands at 41 k-points): 20 s on 16 vCPUs (AMD EPYC).", "r²SCAN single point with band energies (34 atoms, 24 k-points, bands at 3 k-points): 18 s on 4 vCPUs (AMD EPYC).", "r²SCAN+SOC single point with band energies (34 atoms, 24 k-points, with a search for the band edges over many further k-points): 32 s on 16 vCPUs (AMD EPYC).", "Together these used 20 vCPU-minutes."]}}